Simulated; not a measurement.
{"formula": "Ba2HfOS3", "space_group": "Immm", "property": "spin–orbit splittings at the band edges", "method": {"name": "r²SCAN with spin–orbit coupling", "program": "dft", "known_error": "In our tests on 11 semiconductors with no atom heavier than tellurium, r²SCAN's split-off energies were typically 5% under the measured ones (in Carrier and Wei, arXiv:cond-mat/0403409), while its gaps are usually too narrow, and its spin splittings have had only one test against measurement (Sakano et al., arXiv:1205.3005)."}, "notes": ["The bands, and so the gap, were made self-consistent with spin–orbit coupling, with no atom moved.", "The crystal has an inversion, which with time reversal keeps every level twofold, so no band's spins are split.", "The remaining notes are on the crystal's structure and ground state.", "The gap in r²SCAN is typically 20 to 30% too narrow, by our tests."], "caution": "Some of these results are doubtful; see the notes after them.", "structure": {"cell": {"a": 4.142, "b": 5.037, "c": 16.272}, "sites": [["Ba", "4i", 0, 0, 0.3543], ["Hf", "2a", 0, 0, 0], ["O", "2b", 0, 0.5, 0.5], ["S", "2d", 0.5, 0, 0.5], ["S", "4i", 0, 0, 0.16]], "relaxed_in": "r²SCAN", "starting_structure": "a calculated one from the Alexandria database"}, "values": {"r²SCAN_gap_without_the_coupling_eV": 2.03, "r²SCAN_gap_with_the_coupling_eV": 2.01, "valence_top_at": "Γ", "conduction_bottom_at": "Γ", "valence_spin_splitting_meV": 0, "valence_spin_splitting_coefficient_α_eV_Å": 0, "conduction_spin_splitting_meV": 0, "conduction_spin_splitting_coefficient_α_eV_Å": 0}, "ground_state": {"method": "r²SCAN", "program": "dft", "energy_above_hull_meV_per_atom": 53, "magnetic_order": "none"}, "notes_on_the_results": {"notes": ["Without the coupling, the valence edge at Γ has three levels within 246 meV. With it, the second pair of levels there lies 157 meV lower than the first, and the third 297 meV lower. The closest fit to one threefold level has a split-off energy of 147 meV. That doesn't count as a value, since without the coupling another level lies only 251 meV beyond them, and may be among those pairs.", "Without the coupling, the conduction edge isn't a threefold level that lies clear of the other bands, so it gets no split-off energy."]}, "run_times": {"this_property": ["r²SCAN+SOC single point with band energies (7 atoms, 64 k-points, with a search for the band edges over many further k-points): 24 s on 16 vCPUs (AMD EPYC)."]}}